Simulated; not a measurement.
{"formula": "SrZn3Ga", "space_group": "I4mm", "property": "relaxed structure and formation energy", "method": {"name": "r²SCAN", "program": "dft", "known_error": "On alloys and other crystals with few anions or none in our tests, it missed measured formation enthalpies by 0.05 eV per atom and volumes by 1.5% on average. Its competing phases and elements may have used any of our builds. Put on one zero, their energies agreed within 0.13 meV per atom in nine of ten, but about one magnetic run in fifty ended in another state."}, "notes": ["A learned potential took the relaxation's first steps, and DFT finished it. No distortion of lower symmetry was looked for, except any that an order of spins or orbitals brings, so the crystal may be unstable against one.", "The hull is built from a list of measured and predicted phases of these elements, in the same method. Most of those were relaxed by a learned potential and then loosely by DFT, which in a few left the potential's cell as it was.", "The states at the Fermi level are averaged over about 0.1 eV.", "A label such as Zn1 counts that element's sites, in the structure's order.", "The formation energy is relative to fcc Sr (ferromagnetic in r²SCAN, unlike the real metal; the moments lower that metal by about 8 meV per Sr atom), hcp Zn and α-Ga.", "Our list of phases has no other structure of this formula, so none was compared."], "values": {"formation_energy_eV_per_atom": -0.333, "energy_above_hull_meV_per_atom": 22, "cohesive_energy_eV_per_atom": 2.14, "band_gap_eV": 0.0, "states_at_fermi_level_per_eV_per_atom": 0.42, "unenhanced_sommerfeld_coefficient_mJ_per_K2_per_mol_of_atoms": 0.99, "density_g_per_cm3": 5.85, "volume_Å3_per_atom": 20.05, "magnetic_order": "none", "dimensions_of_bonding": 3, "is_polar": true, "nearest_neighbours_Å": {"Zn–Ga": 2.57, "Sr–Zn": 3.33}, "neighbours": {"Sr": "12 Zn (4 at 3.33, 4 at 3.42 and 4 at 3.43 Å) and 4 Ga at 3.33 Å", "Zn1": "1 Ga at 2.57 Å, 4 Zn at 2.57 Å and 4 Sr at 3.33 Å", "Zn2": "2 Ga at 2.57 Å, 6 Zn (2 at 2.57 and 4 at 3.08 Å) and 4 Sr (2 at 3.42 and 2 at 3.43 Å) [distorted cuboctahedron]", "Ga": "5 Zn at 2.57 Å and 4 Sr at 3.33 Å"}, "lowest_mixture_of_other_formulas": [{"formula": "SrZn5", "space_group": "Pnma", "share_of_atoms": 0.523, "formation_energy_eV_per_atom": -0.26, "structure_is_from": "the Materials Project"}, {"formula": "SrGa2", "space_group": "P6/mmm", "share_of_atoms": 0.3, "formation_energy_eV_per_atom": -0.602, "structure_is_from": "the Materials Project"}, {"formula": "Sr4Zn51", "space_group": "R-3", "share_of_atoms": 0.177, "formation_energy_eV_per_atom": -0.219, "structure_is_from": "the Materials Project"}], "energy_above_that_mixture_meV_per_atom": 22}, "structure": {"cell": {"a": 4.352, "c": 10.587}, "sites": [["Sr", "2a", 0, 0, 0], ["Zn", "2a", 0, 0, 0.3788], ["Zn", "4b", 0, 0.5, 0.2496], ["Ga", "2a", 0, 0, 0.6213]], "relaxed_in": "r²SCAN", "before_relaxation": {"source": "a calculated one from the Alexandria database", "space_group": "I4mm", "cell": {"a": 4.327, "c": 11.073}, "sites": [["Sr", "2a", 0, 0, 0], ["Zn", "2a", 0, 0, 0.3828], ["Zn", "4b", 0, 0.5, 0.2503], ["Ga", "2a", 0, 0, 0.6198]]}}, "notes_on_the_results": {"notes": ["The relaxed crystal is itself among the listed phases, one from Alexandria.", "No lower state came from starting with parallel spins."]}, "run_times": {"relaxation_and_ground_state": ["The learned potential PET-MAD, first guess at the structure, which DFT may not use (5 atoms): 15 s on 4 vCPUs (AMD EPYC).", "r²SCAN single point, 5 runs (5 atoms): from 5 s (400 k-points, light settings) to 14 s (128 k-points, spin-polarised) on 4 vCPUs, summing to 45 s.", "r²SCAN relaxation (5 atoms, 400 k-points, 5 steps): 12 s on 4 vCPUs (Intel Xeon Platinum 8488C).", "r²SCAN relaxation (5 atoms, 864 k-points, 5 steps): 9 s on 16 vCPUs (Intel Xeon).", "r²SCAN single point with band energies (5 atoms, 512 k-points, bands at 199 k-points): 42 s on 4 vCPUs (Intel Xeon Platinum 8175M).", "Together these used 10 vCPU-minutes."]}}